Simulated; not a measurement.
{"formula": "LiTbSe2", "space_group": "R-3m", "property": "surface energy and band edges", "of": {"face": "(1 0 -1 4)", "termination": "LiTbSe2, with LiTbSe2 at 2.86 Å beneath it as cut"}, "method": {"name": "r²SCAN on a slab, with HSE06 for the band edges that are marked so", "program": "our DFT code", "known_error": "In our tests on ten faces, ionisation energies were on average 0.4 eV off in HSE06 and 0.8 in r²SCAN, and up to 1.1 and 1.7 too low (MgO), and seven faces' affinities 0.3 and 0.4 eV off on average, and up to 0.9 and 1.2; the surface energy is untested."}, "notes": ["The cut breaks 6.1 Li–Se (2.85 Å) and 6.1 Tb–Se (2.87 Å) bonds per nm², for the two new faces together.", "The band edges leave out the 4f levels of Tb, which may really lie in the gap and set the ionisation energy or the affinity.", "The slab is bare and stoichiometric. A learned potential (PET-OMat) chose its cut and starting positions, from which r²SCAN relaxed it, with its middle held. A reconstruction may have been missed.", "The remaining notes are on the crystal's structure and ground state.", "Tb is calculated as trivalent, with its 4f electrons held in the core, so their moment and levels are left out. Its PAW file is pslibrary's, regenerated with an added f projector that was set by agreement with VASP.", "The gap in r²SCAN is typically 20 to 30% too narrow, by our tests."], "caution": "The crystal's structure or ground state is in some doubt; see the notes after the results.", "structure": {"cell": {"a": 4.074, "c": 19.484}, "sites": [["Li", "3a", 0, 0, 0], ["Tb", "3b", 0, 0, 0.5], ["Se", "6c", 0, 0, 0.2507]], "relaxed_in": "r²SCAN", "starting_structure": "a calculated one from the Materials Project", "slab": {"atoms": 28, "thickness_A": 20.0, "surface_cell": {"a": 4.07, "b": 8.02, "gamma": 90.0}}}, "values": {"surface_energy_J_per_m2": 0.45, "ionisation_energy_eV": 5.23, "electron_affinity_eV": 3.32, "ionisation_energy_hse06_eV": 5.48, "electron_affinity_hse06_eV": 3.17, "gap_at_face_eV": 1.91, "tensile_surface_stress_averaged_over_directions_N_per_m": 0.7, "outer_atoms_move_out_from_slab_middle_A": {"Se": 0.05, "Tb": -0.16, "Li": -0.18}}, "ground_state": {"method": "r²SCAN", "program": "our DFT code", "energy_above_hull_meV_per_atom": 0, "magnetic_order_without_4f_moments": "none"}, "notes_on_the_results": {"notes": ["The remaining notes are on the crystal's structure and ground state.", "Learned potentials relaxed some other structures of this formula and put them higher, and DFT didn't calculate them, so one may still be lower."]}, "run_times": {"this_property": ["The learned potential PET-OMat, first guess at the structure, which DFT may not use (4 atoms): 6 s on 4 vCPUs (AMD EPYC).", "The learned potential PET-OMat, screening and relaxations of candidate slabs, 3 runs (at most 128 atoms): from 19 s (1 face) to 3.2 min (13 faces) on 16 vCPUs (AMD EPYC), summing to 4.1 min.", "Our DFT code, r²SCAN relaxation in a fixed cell, 2 runs (cell with vacuum): 22 s (16 atoms, 12 k-points, 5 steps) and 29 s (20 atoms, 8 k-points, 4 steps) on 4 vCPUs.", "Our DFT code, r²SCAN relaxation in a fixed cell (56 atoms, 4 k-points, cell with vacuum, 5 steps): 48 s on 16 vCPUs (Intel Xeon).", "Our DFT code, r²SCAN single point, 6 runs: from 6 s (4 atoms, 135 k-points) to 97 s (56 atoms, 6 k-points, cell with vacuum) on 4 vCPUs, summing to 2.6 min.", "Our DFT code, r²SCAN relaxation in a fixed cell, 3 runs (cell with vacuum): from 15 s (24 atoms, 12 k-points, 4 steps) to 56 s (80 atoms, 4 k-points, 4 steps) on 16 vCPUs (Intel Xeon), summing to 92 s.", "Our DFT code, r²SCAN single point, 4 runs (cell with vacuum): from 19 s (16 atoms, 6 k-points) to 67 s (28 atoms, 15 k-points) on 4 vCPUs (Intel Xeon), summing to 2.5 min.", "Our DFT code, r²SCAN single point, 2 runs (cell with vacuum): 38 s (56 atoms, 4 k-points) and 89 s (80 atoms, 6 k-points) on 16 vCPUs (Intel Xeon).", "Our DFT code, r²SCAN single point with band energies, 3 runs (cell with vacuum): from 30 s (24 atoms, 15 k-points, bands at 26 k-points) to 3.4 min (80 atoms, 6 k-points, bands at 17 k-points) on 16 vCPUs (Intel Xeon), summing to 5.1 min.", "Our DFT code, r²SCAN single point with band energies (4 atoms, 108 k-points, bands at 1 k-point): 7 s on 4 vCPUs (Intel Xeon).", "Our DFT code, HSE06 single point with band energies (4 atoms, 108 k-points, bands at 1 k-point): 11 s on 16 vCPUs (AMD EPYC).", "Our DFT code, HSE06 single point, 2 runs (6 k-points, cell with vacuum): 96 s (16 atoms) and 3.5 min (20 atoms) on 16 vCPUs (Intel Xeon).", "Our DFT code, HSE06 single point (56 atoms, 4 k-points, cell with vacuum): 4.1 h on 32 vCPUs (Intel Xeon).", "Together these used 136 vCPU-hours.", "These runs were for 3 cuts of its faces together."]}}